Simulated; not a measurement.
{"formula": "CuAgGa4", "space_group": "P4/mmm", "property": "surface energy and work function", "of": {"face": "(1 0 0)", "termination": "half a plane of AgGa2, with CuGa2 at 2.04 Å beneath it as cut"}, "method": {"name": "r²SCAN on a slab", "program": "dft", "known_error": "In our r²SCAN tests, work functions were 0.2 eV too low on average and up to 0.7 (37 faces of 16 crystals), and five elements' mean surface energies within 21% of measurement; compounds' are untested."}, "notes": ["The surface stress is rough: in our test on one face of a metal, it went from 0.8 to 1.9 N/m with the mesh and the thickness.", "The cut leaves half of one plane on each side, and a face that ends in a whole plane can have very different values.", "The cut breaks 19.4 Ga–Ga (2.83 to 2.89 Å), 7.8 Ag–Ga (2.68 Å) and 7.8 Cu–Ga (2.48 Å) bonds per nm², for the two new faces together.", "The slab is bare and stoichiometric. A learned potential (PET-OMat) chose its cut and starting positions, from which r²SCAN relaxed it, with its middle held. A reconstruction may have been missed, and no other thickness was tried."], "values": {"surface_energy_J_per_m2": 0.91, "work_function_eV": 4.23, "tensile_surface_stress_averaged_over_directions_N_per_m": 0.1, "outer_atoms_move_out_from_slab_middle_A": {"Ag": -0.46, "Ga": -0.48}}, "structure": {"cell": {"a": 4.081, "c": 6.299}, "sites": [["Cu", "1a", 0, 0, 0], ["Ag", "1d", 0.5, 0.5, 0.5], ["Ga", "4i", 0, 0.5, 0.2246]], "relaxed_in": "r²SCAN", "starting_structure": "a calculated one from the Alexandria database", "slab": {"atoms": 48, "thickness_A": 16.3, "surface_cell": {"a": 4.08, "b": 12.6, "gamma": 90.0}}}, "ground_state": {"method": "r²SCAN", "program": "dft", "energy_above_hull_meV_per_atom": 35, "magnetic_order": "none"}, "notes_on_the_results": {"notes": ["Another cut of this face gives 0.92 J/m², as the mean of its two sides.", "Another cut of this face gives 0.93 J/m²."]}, "run_times": {"this_property": ["The learned potential PET-OMat, first guess at the structure, which DFT may not use (6 atoms): 13 s on 4 vCPUs (AMD EPYC).", "The learned potential PET-OMat, screening and relaxations of candidate slabs, 4 runs (at most 112 atoms): from 30 s (1 face) to 4.1 min (13 faces) on 16 vCPUs, summing to 6.3 min.", "r²SCAN relaxation in a fixed cell, 5 runs (cell with vacuum): from 11 s (24 atoms, 49 k-points, 4 steps) to 48 s (30 atoms, 45 k-points, 6 steps) on 16 vCPUs (AMD EPYC), summing to 2.5 min.", "r²SCAN single point, 7 runs: from 9 s (12 atoms, 1,100 k-points) to 58 s (48 atoms, 70 k-points, cell with vacuum) on 16 vCPUs, summing to 4.5 min.", "r²SCAN single point, 2 runs (6 atoms): 31 s (2,016 k-points) and 51 s (2,128 k-points) on 4 vCPUs (AMD EPYC).", "Together these used 3.7 vCPU-hours.", "These runs were for 5 cuts of its faces together."]}}